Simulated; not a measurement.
{"material": "amorphous SiO₂/largely crystalline HfO₂ with an oxide layer of 75% Ca and 25% Na", "family": "dipole layers between amorphous silica and largely crystalline hafnia", "design": {"dopant": "Ca", "codopant": "Na", "share": 25}, "added_cations_1e14_per_cm2": {"Ca": 5.44, "Na": 1.81}, "method": "Learned potentials made this structure. NEP89 quenched the two films, and PET-MAD relaxed them, and then, with every mass set to 25 u, melted the middle of the stack at 5000 K, held it at 3200 K for 4.5 ps, cooled it to 1400 K in 9 ps and then to 100 K, and relaxed it. r²SCAN at 500 eV (PAW, Γ point, dipole correction) then relaxed it for up to 12 steps, towards 0.12 eV/Å. Atoms tagged 0 stayed where the potentials put them, and those tagged 2 moved as one body. The undoped stacks' and crystalline oxides' values were calculated beforehand in the DFT code, with the same PAW files. A threshold shift is the vacuum step of a blank, which is the same stack with a layer of HfO₂, less this stack's.", "check_against_measurements": "This method missed its check: for six elements, differences between mean shifts were 0.32 V off, where 0.25 was allowed and predicting no change gives 0.44. That supports a large change's direction, and not its size. The other quantities are unchecked. No measured shift was compared for Ca. No measured shift was compared for Na.", "limits": "There is no silicon channel, gate metal or fixed charge, and the layer was put at the interface by hand. The potentials have no explicit long-range electrostatics. PET-MAD's energies favour large dipoles more than r²SCAN's do, so it probably exaggerates differences between layers. The slab's free faces can set its gap. The melt's height is fixed by an assumed volume for each oxide, which the added thickness mostly repeats.", "note": "This is one small glass. Its step scatters from glass to glass by 0.6 to 1.2 V, depending on the layer, so only the mean of many is a prediction. A state's shares are as the DFT code divides it among the atoms, and another division would give other shares.", "zero_of_the_shifts": "The blank only adds HfO₂ to HfO₂, which should shift nothing, yet its vacuum step lies 0.26 ± 0.05 V from that of the stack with no layer, for an unknown cause. So the zero of these shifts is unsure by about that much, and those from the blank were mostly more negative than the measured ones.", "threshold_shift_of_all_cells_V": {"mean": -1.138, "standard_error": 0.086, "cells": 128, "mean_from_the_stack_with_no_layer": -0.874}, "r2SCAN": {"vacuum_step_hafnia_less_silica_eV": -0.043, "slab_gap_eV": 3.547, "highest_filled_state_shares": {"Si": 0.0, "O": 0.94, "Hf": 0.04, "Ca": 0.01, "Na": 0.0}, "lowest_empty_state_shares": {"Si": 0.27, "O": 0.65, "Hf": 0.01, "Ca": 0.07, "Na": 0.01}, "threshold_shift_V": -1.809, "largest_force_left_eV_per_angstrom": 0.384, "dopants": {"Ca": {"effective_coordination_number": 4.61, "oxygen_bond_angstrom": 2.343, "share_of_its_oxygens_on_Si": 0.46, "share_of_its_oxygens_on_Hf": 0.58}, "Na": {"effective_coordination_number": 4.39, "oxygen_bond_angstrom": 2.315, "share_of_its_oxygens_on_Si": 0.56, "share_of_its_oxygens_on_Hf": 0.44}}, "Si_O_Si_bridges": 44, "oxygens_on_one_Si": 8, "O_O_bonds": 0}, "structure_from_the_learned_potentials": {"cell_angstrom": [10.5, 10.5, 28.0], "elements": "Si Si Si O O O O O Si O O O O O O O O O Si O Si O O O Si O O O O O Si O Si O O Si Si O Si Si Si O O O Si O O O Si O O Si O Si Si O O O O O O O O Si O O O Si Si O Si Si Hf O O Hf Hf O Hf O O O O O O Hf O Hf O Hf Hf O O Hf Hf O O O O Hf O O Hf O O O O Hf Hf Hf O Hf O O O O O Hf O O O O O Hf O Hf Hf O Hf O O O Hf O Hf O O O O O Hf O O O O O O Ca Ca O Na O Na Ca Ca Ca O Ca O", "tags": "101000110010010110110100101010110101100011110110011011010001100101011000122122212221121222221212122211121121112211112121112121221111222221211121111111111111111", "positions_angstrom": [[3.199, 8.889, 12.903], [5.356, 6.507, 5.675], [4.781, 1.287, 9.366], [4.18, 5.397, 5.514], [1.628, 4.806, 5.442], [1.114, 8.47, 7.609], [3.206, 4.865, 10.311], [4.288, 2.787, 9.766], [8.049, 5.33, 5.887], [6.78, 2.412, 8.34], [10.039, 9.491, 13.398], [6.089, 2.103, 5.823], [2.906, 4.525, 7.738], [2.537, 8.726, 14.336], [0.042, 10.028, 5.81], [7.307, 3.313, 10.812], [2.779, 7.815, 11.704], [6.75, 5.894, 5.081], [2.682, 5.687, 8.926], [4.876, 8.82, 13.031], [1.043, 8.726, 6.017], [5.456, 8.052, 9.577], [2.514, 9.02, 5.457], [9.442, 9.755, 8.143], [0.287, 1.836, 9.307], [4.476, 9.098, 7.361], [2.622, 10.357, 12.405], [7.927, 3.803, 6.395], [8.666, 7.114, 13.171], [8.487, 1.21, 6.592], [7.952, 4.829, 10.851], [0.988, 0.784, 10.338], [0.017, 8.71, 8.767], [6.768, 5.83, 11.257], [3.513, 2.834, 5.801], [8.902, 8.561, 13.959], [7.485, 2.092, 9.772], [0.571, 7.324, 5.356], [4.574, 1.642, 6.174], [4.758, 7.742, 8.195], [2.81, 3.281, 10.229], [9.14, 1.876, 9.651], [3.643, 0.354, 10.084], [7.405, 9.166, 13.531], [0.358, 5.767, 5.795], [1.338, 3.118, 9.461], [0.805, 8.774, 10.199], [5.62, 6.753, 7.257], [9.351, 6.058, 8.321], [9.099, 4.806, 12.019], [8.782, 5.024, 9.443], [4.083, 9.208, 5.78], [1.391, 6.314, 9.715], [9.805, 5.994, 12.878], [9.804, 0.37, 7.014], [9.524, 7.458, 9.074], [4.896, 7.964, 5.056], [0.142, 5.61, 7.416], [4.504, 1.344, 7.779], [6.276, 0.96, 10.1], [2.6, 2.368, 11.583], [0.369, 1.413, 7.719], [4.37, 0.25, 5.356], [1.381, 7.426, 10.928], [9.456, 5.36, 5.06], [0.49, 6.747, 12.078], [3.315, 7.041, 8.361], [2.437, 0.766, 11.11], [5.979, 9.14, 14.35], [8.207, 6.273, 7.207], [3.06, 4.377, 6.115], [7.349, 2.369, 6.803], [6.252, 7.317, 17.221], [9.825, 5.193, 22.888], [6.328, 8.0, 22.943], [8.273, 10.274, 18.78], [1.078, 9.151, 22.512], [9.827, 10.443, 22.889], [8.076, 3.9, 22.517], [3.25, 5.213, 14.039], [1.077, 7.681, 21.122], [1.075, 5.157, 20.93], [2.826, 5.193, 22.884], [3.126, 2.826, 15.471], [9.331, 8.264, 15.54], [2.827, 1.318, 21.414], [1.113, 1.1, 17.161], [8.079, 9.15, 22.517], [6.324, 2.75, 22.944], [6.326, 1.314, 21.419], [1.076, 3.901, 22.512], [8.074, 2.43, 21.13], [7.972, 3.413, 17.161], [2.828, 6.567, 21.414], [8.003, 4.729, 18.765], [4.585, 10.406, 20.931], [4.709, 8.61, 17.672], [2.828, 8.003, 22.939], [4.582, 5.158, 20.932], [4.577, 3.901, 22.514], [6.348, 3.776, 19.309], [2.811, 6.31, 19.288], [1.14, 10.259, 18.738], [8.077, 7.68, 21.128], [1.617, 9.045, 17.012], [8.477, 0.76, 17.101], [8.076, 5.154, 20.934], [2.834, 7.625, 17.783], [9.601, 7.466, 17.472], [2.826, 2.418, 17.484], [4.579, 7.682, 21.126], [9.824, 1.315, 21.417], [2.759, 9.016, 19.245], [9.83, 3.772, 18.898], [1.128, 3.707, 17.097], [9.825, 2.651, 15.318], [8.076, 10.405, 20.934], [4.351, 4.476, 15.492], [6.326, 5.191, 22.891], [9.904, 1.032, 19.274], [6.211, 6.333, 19.101], [2.818, 3.817, 18.992], [1.075, 10.406, 20.93], [9.799, 2.371, 17.275], [9.83, 8.003, 22.94], [4.437, 10.266, 18.86], [4.58, 9.151, 22.515], [1.074, 2.43, 21.123], [1.033, 4.947, 18.74], [6.35, 0.546, 19.092], [5.973, 4.301, 14.434], [9.717, 6.295, 19.199], [6.328, 6.565, 21.418], [4.577, 2.432, 21.125], [9.826, 6.566, 21.416], [6.327, 10.441, 22.893], [2.828, 10.444, 22.882], [6.023, 7.795, 15.27], [2.825, 2.753, 22.938], [1.02, 6.495, 17.296], [4.691, 4.771, 18.863], [2.78, 1.089, 19.297], [9.827, 2.753, 22.941], [7.663, 8.542, 17.893], [4.383, 6.039, 17.016], [9.998, 9.018, 18.689], [4.731, 3.455, 17.29], [1.199, 3.64, 14.701], [0.576, 10.045, 15.238], [4.211, 0.889, 17.283], [1.628, 6.753, 14.622], [10.319, 5.381, 14.251], [3.616, 10.171, 15.652], [6.629, 8.128, 11.322], [8.256, 4.401, 15.153], [6.328, 1.648, 16.742], [8.029, 6.074, 17.049], [4.924, 4.995, 12.451], [5.709, 10.499, 15.091]]}, "structure_after_r2SCAN": {"cell_angstrom": [10.5, 10.5, 28.0], "elements": "Si Si Si O O O O O Si O O O O O O O O O Si O Si O O O Si O O O O O Si O Si O O Si Si O Si Si Si O O O Si O O O Si O O Si O Si Si O O O O O O O O Si O O O Si Si O Si Si Hf O O Hf Hf O Hf O O O O O O Hf O Hf O Hf Hf O O Hf Hf O O O O Hf O O Hf O O O O Hf Hf Hf O Hf O O O O O Hf O O O O O Hf O Hf Hf O Hf O O O Hf O Hf O O O O O Hf O O O O O O Ca Ca O Na O Na Ca Ca Ca O Ca O", "tags": "101000110010010110110100101010110101100011110110011011010001100101011000122122212221121222221212122211121121112211112121112121221111222221211121111111111111111", "positions_angstrom": [[3.178, 8.756, 12.747], [5.356, 6.507, 5.675], [4.765, 1.271, 9.368], [4.18, 5.397, 5.514], [1.628, 4.806, 5.442], [1.114, 8.47, 7.609], [3.178, 4.855, 10.297], [4.263, 2.77, 9.763], [8.049, 5.33, 5.887], [6.78, 2.412, 8.34], [9.916, 9.615, 12.977], [6.089, 2.103, 5.823], [2.906, 4.525, 7.738], [2.602, 8.58, 14.203], [0.042, 10.028, 5.81], [7.26, 3.284, 10.763], [2.765, 7.646, 11.575], [6.75, 5.894, 5.081], [2.677, 5.676, 8.908], [4.831, 8.736, 12.681], [1.043, 8.726, 6.017], [5.436, 8.084, 9.56], [2.514, 9.02, 5.457], [9.442, 9.755, 8.143], [0.263, 1.831, 9.305], [4.476, 9.098, 7.361], [2.543, 10.233, 12.306], [7.927, 3.803, 6.395], [8.551, 7.291, 12.682], [8.487, 1.21, 6.592], [7.833, 4.812, 10.745], [0.957, 0.73, 10.276], [0.017, 8.71, 8.767], [6.661, 5.855, 11.009], [3.513, 2.834, 5.801], [8.773, 8.705, 13.557], [7.467, 2.054, 9.766], [0.571, 7.324, 5.356], [4.574, 1.642, 6.174], [4.758, 7.742, 8.195], [2.794, 3.252, 10.253], [9.118, 1.839, 9.639], [3.618, 0.32, 10.034], [7.285, 9.306, 13.16], [0.358, 5.767, 5.795], [1.312, 3.112, 9.482], [0.795, 8.724, 10.192], [5.62, 6.753, 7.257], [9.351, 6.058, 8.321], [8.924, 4.814, 11.958], [8.777, 4.99, 9.395], [4.083, 9.208, 5.78], [1.335, 6.254, 9.631], [9.61, 6.063, 12.727], [9.804, 0.37, 7.014], [9.495, 7.469, 9.065], [4.896, 7.964, 5.056], [0.142, 5.61, 7.416], [4.504, 1.344, 7.779], [6.264, 0.922, 10.07], [2.557, 2.286, 11.561], [0.369, 1.413, 7.719], [4.37, 0.25, 5.356], [1.324, 7.334, 10.864], [9.456, 5.36, 5.06], [0.437, 6.644, 12.002], [3.315, 7.041, 8.361], [2.402, 0.705, 11.05], [5.862, 9.171, 13.995], [8.207, 6.273, 7.207], [3.06, 4.377, 6.115], [7.349, 2.369, 6.803], [5.976, 7.238, 16.776], [9.496, 5.13, 22.395], [5.999, 7.937, 22.45], [7.954, 10.203, 18.308], [0.749, 9.088, 22.019], [9.498, 10.38, 22.396], [7.746, 3.838, 22.024], [2.854, 5.266, 13.731], [0.748, 7.618, 20.629], [0.746, 5.094, 20.437], [2.496, 5.13, 22.39], [2.79, 2.717, 14.96], [9.144, 8.352, 15.104], [2.498, 1.254, 20.92], [0.782, 1.049, 16.706], [7.749, 9.087, 22.024], [5.994, 2.688, 22.451], [5.996, 1.251, 20.926], [0.747, 3.838, 22.019], [7.745, 2.367, 20.637], [7.648, 3.349, 16.683], [2.498, 6.504, 20.921], [7.684, 4.686, 18.294], [4.256, 10.344, 20.438], [4.451, 8.513, 17.271], [2.498, 7.94, 22.446], [4.253, 5.094, 20.439], [4.248, 3.838, 22.021], [6.029, 3.703, 18.78], [2.504, 6.27, 18.769], [0.796, 10.192, 18.287], [7.748, 7.617, 20.635], [1.148, 8.939, 16.61], [8.194, 0.686, 16.619], [7.746, 5.091, 20.44], [2.534, 7.616, 17.288], [9.336, 7.434, 17.035], [2.497, 2.346, 17.056], [4.25, 7.618, 20.632], [9.495, 1.252, 20.923], [2.443, 8.968, 18.749], [9.515, 3.73, 18.409], [0.846, 3.649, 16.639], [9.543, 2.601, 14.86], [7.747, 10.342, 20.441], [4.012, 4.398, 15.048], [5.997, 5.128, 22.398], [9.576, 0.989, 18.782], [5.932, 6.254, 18.635], [2.506, 3.76, 18.545], [0.746, 10.343, 20.437], [9.472, 2.322, 16.826], [9.5, 7.94, 22.447], [4.118, 10.207, 18.352], [4.251, 9.088, 22.021], [0.745, 2.367, 20.63], [0.733, 4.905, 18.266], [6.026, 0.485, 18.573], [5.621, 4.479, 13.976], [9.412, 6.245, 18.723], [5.999, 6.502, 20.924], [4.248, 2.369, 20.631], [9.497, 6.503, 20.922], [5.998, 10.378, 22.4], [2.499, 10.381, 22.389], [5.935, 7.791, 14.834], [2.495, 2.69, 22.445], [0.723, 6.42, 16.824], [4.369, 4.715, 18.385], [2.448, 1.036, 18.801], [9.498, 2.69, 22.448], [7.38, 8.482, 17.416], [4.128, 5.963, 16.54], [9.654, 8.954, 18.312], [4.376, 3.366, 16.815], [0.88, 3.697, 14.333], [0.302, 10.155, 14.925], [3.854, 0.795, 16.765], [1.297, 6.829, 14.473], [9.95, 5.529, 14.171], [3.352, 10.881, 14.671], [6.88, 8.158, 11.078], [7.92, 4.329, 14.717], [6.025, 1.621, 16.406], [7.764, 6.025, 16.581], [4.611, 5.691, 12.253], [5.524, 10.546, 14.662]]}, "run_times": ["melt and quench of 2 cells with the learned potential PET-MAD, 64 runs (159 atoms): 2,047 to 5,089 s each on 4 vCPUs (AMD EPYC, Intel Xeon).", "r²SCAN relaxation, 128 runs (159 atoms): 94 to 1,174 s each on 16 vCPUs (AMD EPYC, Intel Xeon).", "HSE06 single point, 4 runs (159 atoms): 416 to 817 s each on 16 vCPUs (AMD EPYC, Intel Xeon)."]}